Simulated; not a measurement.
{"formula": "C10H8Cl2N2OPb", "space_group": "C2", "property": "spin–orbit splittings at the band edges", "method": {"name": "r²SCAN with spin–orbit coupling", "program": "dft", "known_error": "In our tests on 11 semiconductors with no atom heavier than tellurium, r²SCAN's split-off energies were typically 5% under the measured ones (in Carrier and Wei, arXiv:cond-mat/0403409), while its gaps are usually too narrow, and its spin splittings have had only one test against measurement (Sakano et al., arXiv:1205.3005)."}, "notes": ["The bands, and so the gap, were made self-consistent with spin–orbit coupling, with no atom moved.", "Coordinates of k are in the reciprocal axes of the conventional cell.", "The remaining notes are on the crystal's structure and ground state.", "The gap in r²SCAN+rVV10 is typically 20 to 30% too narrow, by our tests."], "values": {"r²SCAN_gap_without_the_coupling_eV": 2.41, "r²SCAN_gap_with_the_coupling_eV": 2.38, "valence_top_at": "near k = (0, 0.22, 0)", "conduction_bottom_at": "zone-boundary point k = (1, 0, −0.5)", "valence_spin_splitting_meV": 3, "conduction_spin_splitting_meV": 0, "conduction_spin_splitting_coefficient_α_eV_Å": "under 0.05"}, "structure": {"cell": {"a": 16.554, "b": 3.995, "c": 17.797, "beta": 94.62}, "sites": [["N", "4c", 0.1162, 0, 0.4104], ["N", "4c", 0.1688, 0.0052, 0.8957], ["H", "4c", 0.04, 0.7476, 0.332], ["H", "4c", 0.077, 0.1883, 0.8219], ["H", "4c", 0.1186, 0.8704, 0.2252], ["H", "4c", 0.1392, 0.9753, 0.7084], ["H", "4c", 0.1668, 0.0767, 0.1405], ["H", "4c", 0.1992, 0.2623, 0.4799], ["H", "4c", 0.213, 0.911, 0.6208], ["H", "4c", 0.2366, 0.3041, 0.0355], ["Pb", "2a", 0, 0.0919, 0], ["Pb", "2b", 0, 0.8841, 0.5], ["C", "4c", 0.0953, 0.8948, 0.3402], ["C", "4c", 0.1402, -0.0342, 0.2801], ["C", "4c", 0.1331, 0.0477, 0.825], ["C", "4c", 0.1696, 0.9276, 0.7636], ["C", "4c", 0.1846, 0.1777, 0.4224], ["C", "4c", 0.2109, 0.1571, 0.2915], ["C", "4c", 0.2236, 0.2059, 0.1533], ["C", "4c", 0.2334, 0.2603, 0.3655], ["C", "4c", 0.2386, 0.8288, 0.9067], ["C", "4c", 0.2439, 0.7588, 0.7725], ["O", "4c", 0.1385, 0.1428, 0.9538], ["Cl", "4c", 0.0395, 0.5983, 0.1137], ["Cl", "4c", 0.0824, 0.355, 0.595]], "relaxed_in": "r²SCAN+rVV10", "starting_structure": "a measured one from the Crystallography Open Database"}, "ground_state": {"method": "r²SCAN+rVV10", "program": "dft", "energy_above_hull_meV_per_atom": 278, "magnetic_order": "none"}, "notes_on_the_results": {"notes": ["Without the coupling, neither edge is a threefold level that lies clear of the other bands, so no split-off energy is given.", "Spins at the valence edge: the band's two branches lie 3.0 meV apart. The edge is a valley away from the k-points at which time reversal makes them meet, so it has no linear coefficient.", "Spins at the conduction edge: the band's two branches lie within 1 meV of each other. Near the zone-boundary point k = (1, 0, −0.5) they have no splitting that is linear in k, or one with a coefficient under 0.05 eV Å. The fit gives about 0.042, which is too small to be resolved here."]}, "run_times": {"this_property": ["r²SCAN single point, 2 runs (48 atoms): 13 s (24 k-points) and 26 s (80 k-points) on 16 vCPUs (AMD EPYC).", "r²SCAN single point with band energies, 2 runs (48 atoms, 24 k-points): 23 s (bands at 28 k-points) and 29 s (bands at 35 k-points) on 16 vCPUs (AMD EPYC).", "r²SCAN+SOC single point with band energies (48 atoms, 24 k-points, with a search for the band edges over many further k-points): 2.4 min on 16 vCPUs (AMD EPYC).", "Together these used 62 vCPU-minutes."]}}